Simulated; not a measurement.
{"property": "core-level binding energies and their shifts (XPS)", "surface": "α-cristobalite SiO₂(101) with 4.9 single silanols per nm²", "species": "Zr(OiPr)4 (tetraisopropoxozirconium), after a reaction on the surface. It has become C12H29O4Zr (with H from the slab, bonded to the surface's O). Within the slab 1 O–H bond opened.", "structure_from": "r²SCAN+rVV10 in our DFT code relaxed it, after a search with a learned potential. That search was for the whole adsorbate and met this product on the way, so other products may lie lower, and the barrier to it wasn't calculated. In that functional it lies at -2.12 eV from the clean slab and the free adsorbate.", "series": ["Core levels of the products of the adsorption of compounds of Zr on α-cristobalite SiO₂(101) with 4.9 single silanols per nm², changing the ligands", "Core levels of the products of the adsorption of Zr(OiPr)4 on the metals, nitrides and oxides that meet in selective deposition, changing the surface"], "slab": "The slab was cut from the bulk crystal, with two sheets of tetrahedra. Its lowest layers are held at the bulk's places, and their cut bonds are capped with H. Its top was annealed with the learned potential PET-MAD-S 1.6, and r²SCAN+rVV10 then chose among several forms. Here its cell has 68 O, 32 Si, 44 H, Zr and 12 C in all, on 1.63 nm², which makes 0.61 of the added species per nm².", "definition": "A binding energy is the energy that takes one electron out of that atom's core shell, with the other electrons relaxed and the nuclei held, as in the main line of an X-ray photoelectron spectrum (XPS). It counts from the clean face's vacuum level, with the substrate's own lines held where they are on the clean face, as spectra are aligned in practice. A measured spectrum counts from the sample's Fermi level, and so lies several eV lower, so it's the distances between the lines here, the substrate's included, that compare with one. A shift is this line less the other, so that a positive one is a higher binding energy. Its initial-state part is the change in the depth of the shell's Kohn–Sham level without a hole, and its final-state part is the rest, which is negative where the hole is better screened. Satellites, multiplets and vibrations are left out.", "method": "Plane-wave PAW DFT in VASP 6.6.1, in r²SCAN, HSE06 and PBEsol, all on that one structure, with a cutoff of 450 eV, real-space projectors, Gaussian smearing of 0.05 eV, the Γ point, and the Coulomb kernel cut off across the vacuum. The PAW files are O, Si_GW, H, Zr_sv and C. Each energy is the difference of two self-consistent total energies, with and without the hole (ΔSCF). The hole is spherical and has no spin, and the rest of the core is frozen. The runs have no spin. The electron leaves the slab. Our own classical correction turns the thin slab, with a hole in every cell, into a thick solid with one hole. It treats the hole as a charge in a layered dielectric (after Komsa and Pasquarello, Phys. Rev. Lett. 110, 095505, 2013), whose permittivity is the slab's own answer to a field in r²SCAN. With a hole the bands' fillings are held, with few or no empty bands, so VASP's warnings of too few bands and of their order are expected. The energy is minimised until a step gains under 3 meV, or for at most 16 steps (twice, if those still gain over 30), in PBEsol from the ground state's orbitals, and then in each other functional from the last one's. That aims at the state which grows out of the ground state, though where the hole pulls an empty level down, electrons can drift into it. Charges are Bader's, from critic2, and count the hole's own. They're only a rough guide to a shift, since a hole makes its atom's basin swell, and the border between two atoms of one element moves easily. So a species' gain of Bader electrons overstates what the hole draws from the slab, most of all where its atom is bonded to the surface. A bond here is a distance within about 0.4 Å of the sum of two covalent radii.", "scale": "The calculation gives only differences, so each functional is made to match one measured line of each element, which no shift depends on: Zr 3d5/2 at 178.8 eV from the Fermi level in zirconium (as given by the X-Ray Data Booklet), with HSE06 made to match r²SCAN on ZrCl4 gas instead; O 1s at 539.9 eV in H2O gas (as given by Ozaki et al., 2016); C 1s at 290.84 eV in CH4 gas (as given by Wang and Chong, 2025); Si 2p3/2 at 107.1 eV in SiH4 gas (our estimate from the 107.3 eV that Ozaki et al., 2016 give for Si 2p, which we take for the doublet's centre). ", "known_errors": "Our lab check was on OH, water and small molecules on oxides, half of them on TiO₂. r²SCAN missed 14 measured shifts between two lines of one element in one sample by 0.30 eV on average, or 11% of their mean size (HSE06 by 0.31 eV and PBEsol by 0.29 eV), and by 1.1 at most, and had the right sign in 14 of the 14 of 0.2 eV or more. It missed 4 distances between lines of unlike elements by 0.34 eV on average, or 0.16% (HSE06 by 0.26 eV and PBEsol by 0.53 eV), and by 0.5 at most. That met our own marks. It had no case like this one, with such a species on this sort of substrate, so these values' errors may be larger. A transition metal's own line in a compound is less sure: r²SCAN missed 6 measured shifts of Ti, Cr, Fe and Co between gases by 0.45 eV on average, or 18% (HSE06 by 0.30 eV). The scale of Zr is set in a metallic crystal, and carries over to other materials less well. On such scales r²SCAN's binding energies of gases were off from measurements by -0.1 to +0.1 eV for Sn, -1.2 to -0.3 eV for Ti, -1.1 to -0.3 eV for Cr, +0.3 to +0.4 eV for Fe and +0.2 to +0.9 eV for Co (at most 0.3%), and no other element was tested. A distance between such a line and another element's has that error too, and shifts between like compounds should be surer. On the molecules by which we chose the PAW files, r²SCAN's shifts differed on average from those of all-electron PySCF, whose whole core relaxes, by 0.05 eV for Zr (2%; 4 molecules; 0.05 eV in the final-state part alone), 0.03 eV for O (2%; 8 molecules; 0.05 eV in the final-state part alone), 0.05 eV for C (1%; 10 molecules; 0.03 eV in the final-state part alone) and 0.18 eV for Si (7%; 6 molecules; 0.11 eV in the final-state part alone). In tests on a few insulators and semiconductors, a line moved by 0.03 eV on average and 0.16 at most with the holes twice as far apart, at the same coverage (21 holes, in PBEsol); by 0.03 eV on average and 0.10 at most with a thicker slab (9 holes, in PBEsol); by 0.01 eV on average and 0.08 at most with a finer k-mesh (15 holes, in PBEsol); by 0.03 eV on average and 0.13 at most with a cutoff of 600 eV and exact projectors (9 holes, in r²SCAN). Between our thin slabs of one compound, the distance of the substrate's own lines from each other varies by up to about 0.4 eV (0.7 in SrTiO₃). No shift of a surface species from a free molecule was checked against measurements, and such a one also has the error of the face's vacuum level. The lines are for this coverage, and include the field of the species in the other cells. In three PBEsol tests outside metals, a quarter of the coverage moved a line by 0.14 to 0.37 eV, or 14 to 27% of the species' change to the vacuum level. A line also depends on its structure: bonds 0.02 Å shorter moved one molecule's Hf 4f by 0.22 eV.", "substrate": {"about": "Its own lines are of a hole on one atom near the clean slab's middle, which is only 4 Å under its outermost atoms, moved by their initial-state shifts to the mean of that element's atoms there.", "binding_energy_eV": {"Si 2p3/2": {"r²SCAN": 108.64, "HSE06": 108.69, "PBEsol": 108.4}, "O 1s": {"r²SCAN": 537.97, "HSE06": 537.95, "PBEsol": 537.94}}, "electronic_permittivity_in_the_slab's_middle_in_r²SCAN": 2.2, "change_of_the_vacuum_level_from_the_clean_face's_in_r²SCAN_eV": -0.21}, "lines": [{"line": "Zr 3d5/2", "atom": "Zr1", "which_is": "Zr in C12H29O4Zr, bonded to 4 O, and to 2 O of the surface", "atoms_like_it_with_itself": 1, "bond_lengths_ang": {"O": [1.94, 1.95, 2.0, 2.34], "surface O": [2.11, 2.54]}, "height_over_the_clean_face's_outermost_heavy_atom_ang": 1.5, "binding_energy_eV": {"r²SCAN": 186.65, "HSE06": 186.73, "PBEsol": 186.29}, "shifts": [{"from": "free Zr(OiPr)4's Zr bonded to 4 O", "eV": {"r²SCAN": 0.07, "HSE06": 0.08, "PBEsol": 0.03}, "initial-state_part_in_r²SCAN_eV": 0.71, "final-state_part_in_r²SCAN_eV": -0.64}], "in_r²SCAN": {"bader_charge_without_and_with_the_hole_e": [2.65, 2.7], "species'_gain_of_bader_electrons_with_the_hole": 0.2, "correction_for_the_hole's_images_already_included_eV": 2.26}}, {"line": "O 1s", "atom": "O2", "which_is": "O in C12H29O4Zr, bonded to H, C and Zr", "atoms_like_it_with_itself": 1, "bond_lengths_ang": {"H": [0.97], "C": [1.46], "Zr": [2.34]}, "hydrogen_bonds": ["donated to O, 1.94 Å from the H"], "height_over_the_clean_face's_outermost_heavy_atom_ang": 1.0, "binding_energy_eV": {"r²SCAN": 538.35, "HSE06": 538.39, "PBEsol": 538.32}, "shifts": [{"from": "the substrate's own line", "eV": {"r²SCAN": 0.38, "HSE06": 0.43, "PBEsol": 0.38}, "initial-state_part_in_r²SCAN_eV": 0.5, "final-state_part_in_r²SCAN_eV": -0.12}, {"from": "free Zr(OiPr)4's O bonded to C and Zr", "eV": {"r²SCAN": 2.05, "HSE06": 2.1, "PBEsol": 1.9}, "initial-state_part_in_r²SCAN_eV": 1.98, "final-state_part_in_r²SCAN_eV": 0.07}], "in_r²SCAN": {"bader_charge_without_and_with_the_hole_e": [-1.23, -0.8], "species'_gain_of_bader_electrons_with_the_hole": 0.09, "correction_for_the_hole's_images_already_included_eV": 2.21}}, {"line": "C 1s", "atom": "C3", "which_is": "C in C12H29O4Zr, bonded to H, O and 2 C", "atoms_like_it_with_itself": 3, "bond_lengths_ang": {"H": [1.1], "O": [1.4], "C": [1.52, 1.52]}, "height_over_the_clean_face's_outermost_heavy_atom_ang": 4.4, "binding_energy_eV": {"r²SCAN": 291.37, "HSE06": 291.42, "PBEsol": 291.4}, "shifts": [{"from": "free Zr(OiPr)4's C bonded to H, O and 2 C", "eV": {"r²SCAN": -0.36, "HSE06": -0.37, "PBEsol": -0.36}, "initial-state_part_in_r²SCAN_eV": 0.18, "final-state_part_in_r²SCAN_eV": -0.54}], "in_r²SCAN": {"bader_charge_without_and_with_the_hole_e": [0.59, -0.5], "species'_gain_of_bader_electrons_with_the_hole": 0.1, "range_of_the_like_atoms'_initial-state_shifts_from_this_one_eV": [-0.17, 0.05], "correction_for_the_hole's_images_already_included_eV": 2.45}}, {"line": "C 1s", "atom": "C4", "which_is": "C in C12H29O4Zr, bonded to H, O and 2 C", "atoms_like_it_with_itself": 1, "bond_lengths_ang": {"H": [1.09], "O": [1.46], "C": [1.51, 1.51]}, "height_over_the_clean_face's_outermost_heavy_atom_ang": 1.6, "binding_energy_eV": {"r²SCAN": 292.0, "HSE06": 292.09, "PBEsol": 291.96}, "shifts": [{"from": "free Zr(OiPr)4's C bonded to H, O and 2 C", "eV": {"r²SCAN": 0.27, "HSE06": 0.29, "PBEsol": 0.2}, "initial-state_part_in_r²SCAN_eV": 0.82, "final-state_part_in_r²SCAN_eV": -0.55}], "in_r²SCAN": {"bader_charge_without_and_with_the_hole_e": [0.46, -0.58], "species'_gain_of_bader_electrons_with_the_hole": 0.07, "correction_for_the_hole's_images_already_included_eV": 2.24}}, {"line": "O 1s", "atom": "O5", "which_is": "O in C12H29O4Zr, bonded to C and Zr", "atoms_like_it_with_itself": 3, "bond_lengths_ang": {"C": [1.4], "Zr": [1.95]}, "height_over_the_clean_face's_outermost_heavy_atom_ang": 3.1, "binding_energy_eV": {"r²SCAN": 535.81, "HSE06": 535.77, "PBEsol": 535.93}, "shifts": [{"from": "the substrate's own line", "eV": {"r²SCAN": -2.16, "HSE06": -2.18, "PBEsol": -2.01}, "initial-state_part_in_r²SCAN_eV": -1.34, "final-state_part_in_r²SCAN_eV": -0.82}, {"from": "free Zr(OiPr)4's O bonded to C and Zr", "eV": {"r²SCAN": -0.49, "HSE06": -0.51, "PBEsol": -0.49}, "initial-state_part_in_r²SCAN_eV": 0.14, "final-state_part_in_r²SCAN_eV": -0.63}], "in_r²SCAN": {"bader_charge_without_and_with_the_hole_e": [-1.24, -0.73], "species'_gain_of_bader_electrons_with_the_hole": 0.12, "range_of_the_like_atoms'_initial-state_shifts_from_this_one_eV": [-0.04, 0.29], "correction_for_the_hole's_images_already_included_eV": 2.34}}, {"line": "C 1s", "atom": "C6", "which_is": "C in C12H29O4Zr, bonded to 3 H and C", "atoms_like_it_with_itself": 8, "bond_lengths_ang": {"H": [1.09, 1.09, 1.09], "C": [1.52]}, "height_over_the_clean_face's_outermost_heavy_atom_ang": 5.2, "binding_energy_eV": {"r²SCAN": 289.79, "HSE06": 289.81, "PBEsol": 289.8}, "shifts": [{"from": "free Zr(OiPr)4's C bonded to 3 H and C", "eV": {"r²SCAN": -0.36, "HSE06": -0.37, "PBEsol": -0.37}, "initial-state_part_in_r²SCAN_eV": 0.15, "final-state_part_in_r²SCAN_eV": -0.51}], "in_r²SCAN": {"bader_charge_without_and_with_the_hole_e": [-0.01, -1.1], "species'_gain_of_bader_electrons_with_the_hole": 0.08, "range_of_the_like_atoms'_initial-state_shifts_from_this_one_eV": [-0.11, 0.4], "correction_for_the_hole's_images_already_included_eV": 2.51}}, {"line": "O 1s", "atom": "O7", "which_is": "surface O bonded to Si, and to Zr of the species", "atoms_like_it_with_itself": 1, "bond_lengths_ang": {"Si": [1.58], "species Zr": [2.11]}, "height_over_the_clean_face's_outermost_heavy_atom_ang": -0.4, "binding_energy_eV": {"r²SCAN": 535.69, "HSE06": 535.68, "PBEsol": 535.74}, "shifts": [{"from": "the substrate's own line", "eV": {"r²SCAN": -2.28, "HSE06": -2.28, "PBEsol": -2.2}, "initial-state_part_in_r²SCAN_eV": -1.59, "final-state_part_in_r²SCAN_eV": -0.69}], "in_r²SCAN": {"bader_charge_without_and_with_the_hole_e": [-1.53, -0.86], "correction_for_the_hole's_images_already_included_eV": 2.13}}, {"line": "O 1s", "atom": "O8", "which_is": "surface O bonded to H and Si, and to Zr of the species", "atoms_like_it_with_itself": 1, "bond_lengths_ang": {"H": [0.97], "Si": [1.65], "species Zr": [2.54]}, "height_over_the_clean_face's_outermost_heavy_atom_ang": 0.0, "binding_energy_eV": {"r²SCAN": 538.87, "HSE06": 538.89, "PBEsol": 538.76}, "shifts": [{"from": "the substrate's own line", "eV": {"r²SCAN": 0.9, "HSE06": 0.93, "PBEsol": 0.82}, "initial-state_part_in_r²SCAN_eV": 0.73, "final-state_part_in_r²SCAN_eV": 0.17}], "in_r²SCAN": {"bader_charge_without_and_with_the_hole_e": [-1.48, -0.91], "correction_for_the_hole's_images_already_included_eV": 2.13}}], "agreement_of_the_functionals": {"shifts_whose_sign_they_agree_on": 9, "shifts_whose_sign_they_disagree_on": 0, "other_shifts_within_0.1_eV_of_zero_in_one_or_more": 1, "their_mean_span": "0.08 eV, or 9% of the shifts' mean size"}, "clean_face's_top_atoms'_binding_energies_in_r²SCAN_eV": ["O bonded to H and Si, 0.3 Å deep: 538.52", "O bonded to 2 Si, 1.3 Å deep: 538.13", "O bonded to 2 Si, 1.9 Å deep: 538.04", "O bonded to 2 Si, 2.9 Å deep: 537.98"], "structure": {"about": "In Å, with z along the outward normal. The atoms with lines are numbered, and the rest of the species and the slab's nearest atoms follow.", "cell_ang": [[12.857, 0.0, 0.0], [-2.052, 12.692, 0.0], [0.0, 0.0, 25.0]], "atoms": ["Zr1 0.00 0.00 0.00", "O2 0.32 -2.26 -0.51", "C3 1.42 -0.70 2.91", "C4 -0.05 -3.55 0.08", "O5 1.06 -0.39 1.59", "C6 0.17 -0.79 3.77", "O7 -1.01 -0.32 -1.83", "O8 2.07 -0.20 -1.46", "H 0.06 -2.31 -1.44", "C 2.64 2.53 0.44", "C 1.35 3.00 -0.22", "C 0.78 4.20 0.52", "O 0.38 1.95 -0.27", "H 2.46 2.29 1.49", "H 3.39 3.33 0.38", "H 3.05 1.65 -0.05", "H 1.57 3.29 -1.26", "H 1.50 5.02 0.52", "H -0.15 4.54 0.06", "H 0.56 3.92 1.56", "C -1.53 -3.57 0.38", "C 0.81 -3.79 1.29", "H -2.12 -3.37 -0.52", "H -1.83 -4.54 0.76", "H -1.78 -2.80 1.12", "H 0.19 -4.30 -0.69", "H 0.64 -4.80 1.66", "H 1.87 -3.68 1.04", "H 0.56 -3.09 2.08", "C -4.02 -0.63 0.53", "C -3.03 0.52 0.45", "C -3.45 1.71 1.31", "O -1.74 0.09 0.85", "H -4.07 -1.00 1.56", "H -5.01 -0.31 0.22", "H -3.70 -1.44 -0.12", "H -2.97 0.85 -0.60", "H -3.50 1.40 2.36", "H -2.72 2.51 1.22", "H -4.43 2.08 1.00", "C 2.40 0.33 3.44", "H -0.53 -1.53 3.37", "H -0.33 0.18 3.78", "H 0.43 -1.07 4.80", "H 1.93 -1.68 2.90", "H 1.92 1.31 3.50", "H 2.73 0.05 4.45", "H 3.28 0.40 2.80", "H 2.39 -1.11 -1.35", "Si -1.34 -1.00 -3.21", "H -0.93 2.62 -0.94", "Si 2.42 0.54 -2.90", "O -0.54 -2.44 -3.28", "H -3.92 2.74 -1.44", "O -1.66 3.10 -1.42", "O 1.13 1.42 -3.27", "O -0.83 -0.03 -4.42", "O 2.65 -0.61 -4.00", "O -0.04 4.74 -2.80", "O 3.71 1.50 -2.79", "O -1.68 -4.82 -2.80", "O -2.88 -1.45 -3.50", "O 2.68 -3.55 -1.81", "O 0.84 -4.58 -3.46", "O 2.50 4.88 -3.48", "O -4.82 2.80 -1.79", "Si -0.64 -3.99 -3.73", "O -4.25 0.72 -3.36", "H 3.60 -3.57 -1.51", "O -5.40 -1.63 -2.79", "Si -0.07 1.40 -4.36", "Si -1.32 3.74 -2.85"]}, "run_times": ["the ground state of a slab in VASP, in PBEsol and then r²SCAN and then HSE06, with its answer to a field (157 atoms): 2,438 s on 16 vCPUs (AMD EPYC).", "a core hole of a slab in VASP, in PBEsol and then r²SCAN and then HSE06, 8 runs (157 atoms): 866 to 1,600 s each on 16 vCPUs (AMD EPYC, Intel Xeon)."]}